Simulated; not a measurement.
{"formula": "Cs2AgSbBr6", "space_group": "Fm-3m", "property": "spin–orbit splittings at the band edges", "method": {"name": "r²SCAN with spin–orbit coupling", "program": "dft", "known_error": "In our tests on 11 semiconductors with no atom heavier than tellurium, r²SCAN's split-off energies were typically 5% under the measured ones (in Carrier and Wei, arXiv:cond-mat/0403409), while its gaps are usually too narrow, and its spin splittings have had only one test against measurement (Sakano et al., arXiv:1205.3005)."}, "notes": ["The bands, and so the gap, were made self-consistent with spin–orbit coupling, with no atom moved.", "The crystal has an inversion, which with time reversal keeps every level twofold, so no band's spins are split.", "The remaining notes are on the crystal's structure and ground state.", "r²SCAN+rVV10 puts Cu's and Ag's filled d levels too high, so such a compound's gap is typically 1 to 2 eV too narrow, and can close."], "values": {"r²SCAN_gap_without_the_coupling_eV": 1.06, "r²SCAN_gap_with_the_coupling_eV": 1.02, "valence_top_at": "X", "conduction_bottom_at": "L", "valence_spin_splitting_meV": 0, "valence_spin_splitting_coefficient_α_eV_Å": 0, "conduction_spin_splitting_meV": 0, "conduction_spin_splitting_coefficient_α_eV_Å": 0}, "measured": ["Measured: band gap 1.64 eV (double perovskite, indirect)."], "structure": {"cell": {"a": 11.132}, "sites": [["Cs", "8c", 0.25, 0.25, 0.25], ["Ag", "4a", 0, 0, 0], ["Sb", "4b", 0.5, 0.5, 0.5], ["Br", "24e", 0.2496, 0, 0]], "relaxed_in": "r²SCAN+rVV10", "starting_structure": "a calculated one from the Materials Project"}, "ground_state": {"method": "r²SCAN+rVV10", "program": "dft", "energy_above_hull_meV_per_atom": 0, "magnetic_order": "none"}, "notes_on_the_results": {"notes": ["Without the coupling, neither edge is a threefold level that lies clear of the other bands, so no split-off energy is given."]}, "run_times": {"this_property": ["r²SCAN single point, 2 runs (10 atoms): 9 s (3×3×3 k-mesh) and 13 s (5×5×5 k-mesh) on 4 vCPUs (Intel Xeon).", "r²SCAN single point with band energies, 3 runs (10 atoms, 3×3×3 k-mesh): from 12 s (bands at 22 k-points) to 22 s (bands at 15 k-points) on 4 vCPUs (Intel Xeon), summing to 46 s.", "r²SCAN+SOC single point with band energies (10 atoms, 3×3×3 k-mesh, with a search for the band edges over many further k-points): 6 s on 16 vCPUs (AMD EPYC).", "Together these used 6.1 vCPU-minutes."]}}